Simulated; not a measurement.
{"formula": "AgAuF", "space_group": "P3m1", "property": "Bader charges", "method": {"name": "r²SCAN, with Bader's analysis of the density", "program": "our DFT code", "known_error": "In our tests on over 100 crystals, our DFT code's and VASP's mean charges of an element differed by 0.01 e in the median, and by about 0.3 e at most, in perchlorates, where our DFT code's match a calculation with all the electrons."}, "notes": ["A Bader charge is not an oxidation state: in a salt it's usually smaller, and in an alloy it also counts how the atoms share the space.", "Our own script averages the atoms' charges, and gives any maximum of the density on a bond between two like atoms of a non-metal or metalloid to those atoms.", "Electrons between the atoms, as in an electride, count as an atom's unless the density has a maximum there.", "The values leave out spin–orbit coupling."], "values": {"mean_charges_e": {"Ag": 0.54, "Au": 0.17, "F": -0.71}, "mean_basin_volumes_Å3": {"Ag": 15.1, "Au": 18.5, "F": 11.2}}, "structure": {"cell": {"a": 2.952, "c": 5.942}, "sites": [["Ag", "1a", 0, 0, 0], ["Au", "1b", "1/3", "2/3", 0.378], ["F", "1c", "2/3", "1/3", 0.7227]], "relaxed_in": "r²SCAN", "starting_structure": "a calculated one from the Alexandria database"}, "ground_state": {"method": "r²SCAN", "program": "our DFT code", "energy_above_hull_meV_per_atom": 76, "magnetic_order": "none"}, "run_times": {"this_property": ["Our DFT code, r²SCAN single point with Bader charges (3 atoms, 5,324 k-points): 18 s on 4 vCPUs (AMD EPYC)."]}}